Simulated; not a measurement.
{"formula": "Pd2Si", "space_group": "P-62m", "property": "relaxed structure and ground state", "method": {"name": "r²SCAN-L", "program": "VASP 6.6.1", "in_general": "The crystal is relaxed with density functional theory in VASP, a plane-wave PAW code, using r²SCAN-L, a meta-GGA functional that takes the density's Laplacian in place of the orbitals' kinetic energy, with spin. DFT starts from a learned potential's guess (PET-MAD or PET-OMat) where that lies near the starting structure, and from the starting structure too where the guess goes far. A few collinear magnetic orders are tried wherever a moment survives, and the relaxation keeps the starting symmetry unless such an order lowers it. All this is at 0 K, for perfectly ordered crystals, without zero-point energy, spin–orbit coupling, a Hubbard U or long-range dispersion forces. VASP gives the energies, forces and stresses, and our own optimiser moves the atoms and the cell, with the stress corrected for the finite cutoff. With moments it converges badly in VASP at these settings. In our tests on 16 small magnets a tenth of its runs failed, and only four crystals had a result after four or more hours on 16 CPUs. Four elements that it doesn't take here converged in it to energies that seem too low by over 0.1 eV per atom, and a compound could do the same.", "caveats": ["In our tests this functional took one or more elements, which it isn't run on, to energies that seem too low by over 0.1 eV per atom. A compound could do the same."]}, "values": {"volume_Å3_per_atom": 14.41, "density_g_per_cm3": 9.25, "formation_energy_eV_per_atom": -0.586, "band_gap_eV": 0.0, "magnetic_order": "none"}, "structure": {"cell": {"a": 6.501, "c": 3.543}, "sites": [["Pd", "3f", 0.3939, 0, 0], ["Pd", "3g", 0.7354, 0, 0.5], ["Si", "1a", 0, 0, 0], ["Si", "2d", "1/3", "2/3", 0.5]], "relaxed_in": "r²SCAN-L", "starting_structure": "a measured one from the Crystallography Open Database", "before_relaxation": {"space_group": "P-62m", "cell": {"a": 6.496, "c": 3.433}, "sites": [["Pd", "3f", 0.3938, 0, 0], ["Pd", "3g", 0.7364, 0, 0.5], ["Si", "1a", 0, 0, 0], ["Si", "2d", "1/3", "2/3", 0.5]]}}, "measured": ["Measured at an unlisted temperature: a = 6.496 Å and c = 3.433 Å (Acta Chemica Scandinavica 20, 2381, 1966; COD 9017376). The relaxed volume is 3.4% larger. In the measured cell, the relaxed fractional coordinates put every atom within 0.01 Å of its measured place."], "notes_on_the_results": {"notes": ["Relaxed Pd₂Si: space group P-62m, 9 atoms in the primitive cell, 14.41 Å³ per atom, 9.25 g/cm³", "Neighbours: Pd1 has 5 Si (1 at 2.56 and 4 at 2.67 Å) and 6 Pd (2 at 2.84 and 4 at 2.87 Å). Pd2 has 4 Si (2 at 2.42 and 2 at 2.47 Å) and 8 Pd (2 at 2.84, 4 at 2.87 and 2 at 2.98 Å) [distorted cuboctahedron]. Si1 has 9 Pd (6 at 2.47 and 3 at 2.56 Å) [tricapped trigonal prism]. Si2 has 9 Pd (3 at 2.42 and 6 at 2.67 Å). The shortest Si–Si distance is 3.54 Å.", "Formation energy: −0.586 eV per atom, from fcc Pd (space group Fm-3m, ferromagnetic in r²SCAN-L, unlike the real metal) and Si (space group Fd-3m).", "Magnetism: no moments. No lower state came from starting with parallel spins.", "Band gap (r²SCAN-L): none, so it is a metal. Its electrons could fill whole bands, but these overlap the next by at least 1.64 eV. The density of states at the Fermi level, averaged over about 0.1 eV, is 0.21 per eV per atom."]}, "run_times": {"this_calculation": ["VASP, r²SCAN-L single point, 4 runs (9 atoms): from 2.1 min (54 k-points, spin-polarised, light settings) to 3.6 min (396 k-points) on 4 vCPUs (AMD EPYC), summing to 11 min.", "The learned potential PET-OMat, finite-difference Hessian to precondition DFT's relaxation, 2 runs (9 atoms): 6 to 12 s each on 4 vCPUs.", "VASP, r²SCAN-L relaxation, 2 runs (9 atoms): 2.8 min (225 k-points, 3 steps) and 4.0 min (396 k-points, 4 steps) on 16 vCPUs.", "VASP, r²SCAN-L single point with band energies (9 atoms, 396 k-points, bands at 98 k-points): 2.0 min on 16 vCPUs (Intel Xeon).", "Together these used 3.1 vCPU-hours."]}}